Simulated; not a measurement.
{"formula": "Cs2ScF5", "space_group": "P4/mmm", "property": "relaxed structure and formation energy", "method": {"name": "r²SCAN", "program": "dft", "known_error": "On oxides and halides in our tests, it missed measured formation enthalpies by 0.07 eV per atom and volumes by 1% on average. Its competing phases and elements may have used any of our builds. Put on one zero, their energies agreed within 0.13 meV per atom in nine of ten, but about one magnetic run in fifty ended in another state."}, "notes": ["A learned potential took the relaxation's first steps, and DFT finished it. No distortion of lower symmetry was looked for, except any that an order of spins or orbitals brings, so the crystal may be unstable against one.", "The hull is built from a list of measured and predicted phases of these elements, in the same method. Most of those were relaxed by a learned potential and then loosely by DFT, which in a few left the potential's cell as it was.", "In our tests the cohesive energies of 22 transition metals missed by 0.4 eV per atom on average, and a compound carries its elements' errors in proportion.", "A label such as F1 counts that element's sites, in the structure's order.", "The formation energy is relative to bcc Cs, hcp Sc (ferromagnetic in r²SCAN, unlike the real metal; the moments lower that metal by about 40 meV per Sc atom) and F₂ molecules.", "The gap of a halide in r²SCAN is typically 25 to 35% too narrow, by our tests."], "values": {"formation_energy_eV_per_atom": -3.683, "energy_above_hull_meV_per_atom": 19, "cohesive_energy_eV_per_atom": 4.91, "band_gap_eV": 7.22, "gap_is_direct": false, "least_direct_gap_eV": 7.27, "density_g_per_cm3": 3.66, "volume_Å3_per_atom": 23.0, "magnetic_order": "none", "dimensions_of_bonding": 3, "is_polar": false, "nearest_neighbours_Å": {"Sc–F": 1.99, "Cs–F": 3.16}, "neighbours": {"Cs": "10 F (8 at 3.16 and 2 at 3.34 Å)", "Sc": "6 F (4 at 1.99 and 2 at 2.06 Å) [ScF₆ octahedron]", "F1": "2 Sc at 2.06 Å (180° apart) and 4 Cs at 3.34 Å", "F2": "1 Sc at 1.99 Å and 4 Cs at 3.16 Å"}, "shortest_distances_of_other_pairs_Å": {"Cs–Sc": 3.93}, "lowest_mixture_of_other_formulas": [{"formula": "Cs3ScF6", "space_group": "P4/mnc", "share_of_atoms": 0.625, "formation_energy_eV_per_atom": -3.546, "structure_is_from": "the Materials Project"}, {"formula": "CsScF4", "space_group": "Pmmn", "share_of_atoms": 0.375, "formation_energy_eV_per_atom": -3.9, "structure_is_by_analogy": true}], "energy_above_that_mixture_meV_per_atom": -4}, "structure": {"cell": {"a": 6.68, "c": 4.124}, "sites": [["Cs", "2e", 0, 0.5, 0.5], ["Sc", "1a", 0, 0, 0], ["F", "1b", 0, 0, 0.5], ["F", "4j", 0.2112, 0.2112, 0]], "relaxed_in": "r²SCAN", "before_relaxation": {"source": "a calculated one, made by putting other elements into a structure from the Materials Project or the Crystallography Open Database and relaxing it with the learned potential PET-OMat", "space_group": "P4/mmm", "cell": {"a": 6.807, "c": 4.18}, "sites": [["Cs", "2e", 0, 0.5, 0.5], ["Sc", "1a", 0, 0, 0], ["F", "1b", 0, 0, 0.5], ["F", "4j", 0.2095, 0.2095, 0]]}}, "notes_on_the_results": {"notes": ["Through its 6 F, Sc shares corners with 2 Sc (Sc–F–Sc 180°). That count leaves out Cs.", "The crystal lies 19 meV per atom above another structure of this formula, one built by analogy with a form of Cs₂BiF₅, in space group Pnma. That structure has a formation energy of −3.702 eV per atom and 19.6 Å³ per atom, and is listed with 32 atoms in its primitive cell. On its own mesh of k-points, that structure's gap is 7.4 eV in r²SCAN.", "The relaxed crystal is itself among the listed phases, one from Alexandria.", "No moments survive from a start with parallel spins.", "The band gap is indirect, from M to Γ. The least direct gap lies at M."]}, "run_times": {"relaxation_and_ground_state": ["The learned potential PET-MAD, first guess at the structure, which DFT may not use (8 atoms): 12 s on 4 vCPUs (AMD EPYC).", "r²SCAN single point, 2 runs (8 atoms): 4 s (192 k-points) and 5 s (48 k-points, spin-polarised) on 4 vCPUs (AMD EPYC).", "r²SCAN relaxation (8 atoms, 48 k-points, 4 steps): 4 s on 4 vCPUs (AMD EPYC).", "r²SCAN single point with band energies, 2 runs (8 atoms, 48 k-points): 3 s (bands at 6 k-points) and 5 s (bands at 53 k-points) on 4 vCPUs (AMD EPYC).", "Together these used 2.2 vCPU-minutes."]}}